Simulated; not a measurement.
{"material": "Al₀.₅₆₂₅Ga₀.₄₃₇₅N/Al₀.₄₃₇₅Ga₀.₅₆₂₅N on Al₀.₄₃₇₅Ga₀.₅₆₂₅N(0001)", "family": "junctions of wurtzite nitrides and oxides", "design": {"substrate": "Al0.4375Ga0.5625N", "face": "0001", "first": "Al0.5625Ga0.4375N", "second": "Al0.4375Ga0.5625N"}, "junction": "Al₀.₅₆₂₅Ga₀.₄₃₇₅N/Al₀.₄₃₇₅Ga₀.₅₆₂₅N on Al₀.₄₃₇₅Ga₀.₅₆₂₅N(0001)", "substrate": "Al0.4375Ga0.5625N", "face": "0001", "method": "VASP. Each layer is strained to the substrate's lattice and relaxed in r²SCAN+rVV10. Its band edges are HSE06's, plus the shift that spin–orbit coupling gives the valence edge in r²SCAN. A superlattice of the two, relaxed in r²SCAN, lines them up. An alloy's conduction edge is the centre of its lowest unfolded valley.", "check_against_measurements": {"summary": "Against ten measured wurtzite junctions, all with GaN or ZnO as one side, changes in the barrier for holes were worse than predicting none. That comes from ScAlN on GaN, which missed a second-hand value (Jin et al., 2020, as quoted by Lonergan et al., 2026) by 0.79 eV. Our DFT code gives the same barrier within 0.01, and the cause is unchecked. Scandium was left out of these rules after that was seen. The other nine missed by 0.07 on average, where their measured barriers average only 0.11 and none is over 0.25, so they miss the bar too. Of four barriers for electrons, two came out at about half the measured value, and one at over twice it. Larger barriers are unchecked, and the gaps weren't scored.", "properties": {"barrier for electrons": {"bar": "missed, with only four measured junctions against the six needed, which were 0.18 eV off on barriers that average 0.33", "least_change_taken_as_resolved": "0.35 eV"}, "barrier for holes": {"bar": "missed, with an error in a change of 0.25 eV, or 0.09 without one junction with scandium, where predicting no change has 0.17 and the bar is half of that", "least_change_taken_as_resolved": "0.35 eV"}}, "failed": {"barrier for holes, counting one junction with scandium, which was then left out of the family": "an error in a change of 0.25 eV, against a bar of 0.09 and 0.17 for predicting no change"}}, "limits": "The atoms are at rest and the interfaces abrupt. Each layer is taken as coherent and uniform, whether or not it could be grown so. This method's gaps are mostly too small, by up to about 0.3 eV in cubic III–V compounds, 0.5 in cubic II–VI ones and 0.9 in ZnO, so it can close a narrow gap that is really open. On this polar face the layers' polarisation gives them fields. The barriers are the steps at the interfaces, without those. An alloy's small cell can split its top valence bands without any strain, which lifts its valence edge. The small cell also mixes the valleys, so the conduction edge can lie 0.3 eV above the cell's lowest level, and is then uncertain by about 0.1. The line-up is the mean over two cuts of the alloy's cell, of which the first is shown.", "definition": "A barrier is the step in energy that a carrier meets in passing from the first layer into the second, as the mean of the superlattice's two interfaces. For electrons it is the second layer's conduction edge less the first's, and for holes the first layer's valence edge less the second's.", "barriers_eV": {"HSE06": {"electrons": -0.172, "holes": -0.068}, "HSE06 with spin–orbit coupling": {"electrons": -0.172, "holes": -0.068}}, "alignment_as_calculated": "of type I, with both carriers in the second layer, though its smaller barrier is near enough to zero for the method's error to change the type", "fields_along_0001_in_the_superlattices_layers_MV_per_cm": [0.4, -1.2], "first_layer": {"material": "Al0.5625Ga0.4375N", "cell": "one special quasirandom structure of 32 atoms", "unstrained_a_by_Vegards_law_A": 3.137, "mean_strain_in_plane_percent": 0.32, "strain_along_growth_axis_percent": 0.01, "mean_tensile_stress_in_plane_GPa": 1.8, "mean_bond_lengths_A": {"Al–N": 1.896, "Ga–N": 1.947}, "band_gap_eV": {"HSE06": 4.418, "HSE06 with spin–orbit coupling": 4.419}, "HSE06_valleys_above_conduction_edge_eV": {"Γ": [0.0], "U": [1.43, 1.43, 1.43], "K": [1.9], "M": [2.2, 2.21, 2.2]}, "r2SCAN_splitting_of_top_two_valence_bands_by_strain_and_the_cells_low_symmetry_eV": 0.029, "structure_before_relaxing": {"cell_A": [[6.294, 0.0, 0.0], [-3.147, 5.451, 0.0], [0.0, 0.0, 10.105]], "symbols": ["Al", "N", "Al", "N", "Ga", "N", "Al", "N", "Ga", "N", "Al", "N", "Al", "N", "Ga", "N", "Al", "N", "Ga", "N", "Al", "N", "Ga", "N", "Ga", "N", "Al", "N", "Al", "N", "Ga", "N"], "positions_A": [[0.0, 1.817, 1.263], [0.0, 1.817, 3.158], [1.574, 0.908, 3.789], [1.574, 0.908, 0.632], [0.0, 1.817, 6.315], [0.0, 1.817, 8.21], [1.574, 0.908, 8.842], [1.574, 0.908, 5.684], [-1.574, 4.542, 1.263], [-1.574, 4.542, 3.158], [0.0, 3.634, 3.789], [0.0, 3.634, 0.632], [-1.574, 4.542, 6.315], [-1.574, 4.542, 8.21], [0.0, 3.634, 8.842], [0.0, 3.634, 5.684], [3.147, 1.817, 1.263], [3.147, 1.817, 3.158], [4.72, 0.908, 3.789], [4.72, 0.908, 0.632], [3.147, 1.817, 6.315], [3.147, 1.817, 8.21], [4.72, 0.908, 8.842], [4.72, 0.908, 5.684], [1.574, 4.542, 1.263], [1.574, 4.542, 3.158], [3.147, 3.634, 3.789], [3.147, 3.634, 0.632], [1.574, 4.542, 6.315], [1.574, 4.542, 8.21], [3.147, 3.634, 8.842], [3.147, 3.634, 5.684]]}, "structure_after_relaxing": {"cell_A": [[6.294, 0.0, 0.0], [-3.147, 5.451, 0.0], [0.0, 0.0, 10.125]], "symbols": ["Al", "N", "Al", "N", "Ga", "N", "Al", "N", "Ga", "N", "Al", "N", "Al", "N", "Ga", "N", "Al", "N", "Ga", "N", "Al", "N", "Ga", "N", "Ga", "N", "Al", "N", "Al", "N", "Ga", "N"], "positions_A": [[0.009, 1.813, 1.261], [0.038, 1.836, 3.165], [1.576, 0.913, 3.785], [1.577, 0.944, 0.63], [0.009, 1.816, 6.31], [0.035, 1.796, 8.256], [1.579, 0.906, 8.848], [1.61, 0.892, 5.675], [-1.575, 4.548, 1.279], [-1.576, 4.542, 3.241], [-0.002, 3.629, 3.794], [-0.003, 3.598, 0.664], [-1.573, 4.547, 6.288], [-1.574, 4.587, 8.192], [-0.004, 3.64, 8.84], [-0.002, 3.668, 5.689], [3.139, 1.815, 1.264], [3.109, 1.84, 3.161], [4.718, 0.916, 3.787], [4.718, 0.946, 0.692], [3.139, 1.818, 6.304], [3.109, 1.795, 8.198], [4.713, 0.909, 8.85], [4.687, 0.894, 5.737], [1.576, 4.539, 1.279], [1.576, 4.5, 3.229], [3.149, 3.626, 3.804], [3.15, 3.595, 0.654], [1.574, 4.537, 6.288], [1.573, 4.544, 8.18], [3.149, 3.633, 8.829], [3.15, 3.629, 5.709]]}}, "second_layer": {"material": "Al0.4375Ga0.5625N", "cell": "one special quasirandom structure of 32 atoms", "unstrained_a_by_Vegards_law_A": 3.147, "mean_strain_in_plane_percent": 0.0, "strain_along_growth_axis_percent": 0.16, "mean_tensile_stress_in_plane_GPa": 0.3, "mean_bond_lengths_A": {"Al–N": 1.894, "Ga–N": 1.945}, "band_gap_eV": {"HSE06": 4.178, "HSE06 with spin–orbit coupling": 4.179}, "HSE06_valleys_above_conduction_edge_eV": {"Γ": [0.0], "U": [1.57, 1.57, 1.57], "K": [2.11], "M": [2.41, 2.38, 2.4]}, "r2SCAN_splitting_of_top_two_valence_bands_by_strain_and_the_cells_low_symmetry_eV": 0.019, "structure_before_relaxing": {"cell_A": [[6.294, 0.0, 0.0], [-3.147, 5.451, 0.0], [0.0, 0.0, 10.178]], "symbols": ["Al", "N", "Al", "N", "Ga", "N", "Ga", "N", "Al", "N", "Al", "N", "Ga", "N", "Ga", "N", "Ga", "N", "Ga", "N", "Al", "N", "Ga", "N", "Ga", "N", "Al", "N", "Ga", "N", "Al", "N"], "positions_A": [[0.0, 1.817, 1.272], [0.0, 1.817, 3.181], [1.574, 0.908, 3.817], [1.574, 0.908, 0.636], [0.0, 1.817, 6.361], [0.0, 1.817, 8.27], [1.574, 0.908, 8.906], [1.574, 0.908, 5.725], [-1.574, 4.542, 1.272], [-1.574, 4.542, 3.181], [0.0, 3.634, 3.817], [0.0, 3.634, 0.636], [-1.574, 4.542, 6.361], [-1.574, 4.542, 8.27], [0.0, 3.634, 8.906], [0.0, 3.634, 5.725], [3.147, 1.817, 1.272], [3.147, 1.817, 3.181], [4.72, 0.908, 3.817], [4.72, 0.908, 0.636], [3.147, 1.817, 6.361], [3.147, 1.817, 8.27], [4.72, 0.908, 8.906], [4.72, 0.908, 5.725], [1.574, 4.542, 1.272], [1.574, 4.542, 3.181], [3.147, 3.634, 3.817], [3.147, 3.634, 0.636], [1.574, 4.542, 6.361], [1.574, 4.542, 8.27], [3.147, 3.634, 8.906], [3.147, 3.634, 5.725]]}, "structure_after_relaxing": {"cell_A": [[6.294, 0.0, 0.0], [-3.147, 5.451, 0.0], [0.0, 0.0, 10.194]], "symbols": ["Al", "N", "Al", "N", "Ga", "N", "Ga", "N", "Al", "N", "Al", "N", "Ga", "N", "Ga", "N", "Ga", "N", "Ga", "N", "Al", "N", "Ga", "N", "Ga", "N", "Al", "N", "Ga", "N", "Al", "N"], "positions_A": [[0.005, 1.817, 1.286], [0.035, 1.833, 3.182], [1.572, 0.905, 3.799], [1.541, 0.887, 0.689], [0.008, 1.821, 6.344], [0.004, 1.821, 8.285], [1.577, 0.908, 8.924], [1.609, 0.925, 5.697], [-1.58, 4.541, 1.284], [-1.579, 4.542, 3.193], [-0.006, 3.633, 3.785], [-0.036, 3.615, 0.701], [-1.574, 4.542, 6.345], [-1.606, 4.524, 8.297], [-0.006, 3.635, 8.938], [-0.002, 3.636, 5.675], [3.145, 1.825, 1.279], [3.113, 1.84, 3.224], [4.722, 0.912, 3.817], [4.754, 0.93, 0.672], [3.138, 1.822, 6.35], [3.14, 1.857, 8.255], [4.714, 0.913, 8.911], [4.686, 0.927, 5.766], [1.583, 4.537, 1.277], [1.58, 4.503, 3.229], [3.154, 3.634, 3.813], [3.187, 3.653, 0.61], [1.574, 4.532, 6.355], [1.603, 4.519, 8.313], [3.15, 3.629, 8.91], [3.149, 3.594, 5.703]]}}, "superlattice_before_relaxing": {"cell_A": [[6.294, 0.0, 0.0], [-3.147, 5.451, 0.0], [0.0, 0.0, 30.479]], "symbols": ["Al", "N", "Al", "N", "Ga", "N", "Al", "N", "Ga", "N", "Al", "N", "Al", "N", "Ga", "N", "Al", "N", "Ga", "N", "Al", "N", "Ga", "N", "Ga", "N", "Al", "N", "Al", "N", "Ga", "N", "Al", "N", "Al", "N", "Ga", "N", "Al", "N", "Al", "N", "Ga", "N", "Ga", "N", "Al", "N", "Al", "N", "Al", "N", "Ga", "N", "Ga", "N", "Al", "N", "Al", "N", "Ga", "N", "Ga", "N", "Ga", "N", "Ga", "N", "Al", "N", "Ga", "N", "Ga", "N", "Al", "N", "Ga", "N", "Al", "N", "Al", "N", "Al", "N", "Al", "N", "Al", "N", "Ga", "N", "Ga", "N", "Ga", "N", "Al", "N"], "positions_A": [[0.009, 1.813, 1.261], [0.038, 1.836, 3.165], [1.576, 0.913, 3.785], [1.577, 0.944, 0.63], [0.009, 1.816, 6.31], [0.035, 1.796, 8.256], [1.579, 0.906, 8.848], [1.61, 0.892, 5.675], [-1.575, 4.548, 1.279], [-1.576, 4.542, 3.241], [-0.002, 3.629, 3.794], [-0.003, 3.598, 0.664], [-1.573, 4.547, 6.288], [-1.574, 4.587, 8.192], [-0.004, 3.64, 8.84], [-0.002, 3.668, 5.689], [3.139, 1.815, 1.264], [3.109, 1.84, 3.161], [4.718, 0.916, 3.787], [4.718, 0.946, 0.692], [3.139, 1.818, 6.304], [3.109, 1.795, 8.198], [4.713, 0.909, 8.85], [4.687, 0.894, 5.737], [1.576, 4.539, 1.279], [1.576, 4.5, 3.229], [3.149, 3.626, 3.804], [3.15, 3.595, 0.654], [1.574, 4.537, 6.288], [1.573, 4.544, 8.18], [3.149, 3.633, 8.829], [3.15, 3.629, 5.709], [0.009, 1.813, 11.387], [0.038, 1.836, 13.29], [1.576, 0.913, 13.911], [1.577, 0.944, 10.755], [-1.575, 4.548, 11.404], [-1.576, 4.542, 13.366], [-0.002, 3.629, 13.92], [-0.003, 3.598, 10.79], [3.139, 1.815, 11.389], [3.109, 1.84, 13.286], [4.718, 0.916, 13.912], [4.718, 0.946, 10.817], [1.576, 4.539, 11.405], [1.576, 4.5, 13.355], [3.149, 3.626, 13.93], [3.15, 3.595, 10.78], [0.005, 1.817, 16.474], [0.035, 1.833, 18.37], [1.572, 0.905, 18.987], [1.541, 0.887, 15.877], [0.008, 1.821, 21.533], [0.004, 1.821, 23.473], [1.577, 0.908, 24.113], [1.609, 0.925, 20.885], [-1.58, 4.541, 16.472], [-1.579, 4.542, 18.381], [-0.006, 3.633, 18.973], [-0.036, 3.615, 15.889], [-1.574, 4.542, 21.533], [-1.606, 4.524, 23.485], [-0.006, 3.635, 24.126], [-0.002, 3.636, 20.863], [3.145, 1.825, 16.467], [3.113, 1.84, 18.412], [4.722, 0.912, 19.005], [4.754, 0.93, 15.86], [3.138, 1.822, 21.538], [3.14, 1.857, 23.443], [4.714, 0.913, 24.099], [4.686, 0.927, 20.954], [1.583, 4.537, 16.466], [1.58, 4.503, 18.417], [3.154, 3.634, 19.001], [3.187, 3.653, 15.798], [1.574, 4.532, 21.543], [1.603, 4.519, 23.501], [3.15, 3.629, 24.098], [3.149, 3.594, 20.891], [0.005, 1.817, 26.668], [0.035, 1.833, 28.564], [1.572, 0.905, 29.181], [1.541, 0.887, 26.071], [-1.58, 4.541, 26.666], [-1.579, 4.542, 28.575], [-0.006, 3.633, 29.167], [-0.036, 3.615, 26.083], [3.145, 1.825, 26.661], [3.113, 1.84, 28.606], [4.722, 0.912, 29.199], [4.754, 0.93, 26.054], [1.583, 4.537, 26.66], [1.58, 4.503, 28.611], [3.154, 3.634, 29.195], [3.187, 3.653, 25.992]]}, "superlattice_after_relaxing": {"cell_A": [[6.294, 0.0, 0.0], [-3.147, 5.451, 0.0], [0.0, 0.0, 30.479]], "symbols": ["Al", "N", "Al", "N", "Ga", "N", "Al", "N", "Ga", "N", "Al", "N", "Al", "N", "Ga", "N", "Al", "N", "Ga", "N", "Al", "N", "Ga", "N", "Ga", "N", "Al", "N", "Al", "N", "Ga", "N", "Al", "N", "Al", "N", "Ga", "N", "Al", "N", "Al", "N", "Ga", "N", "Ga", "N", "Al", "N", "Al", "N", "Al", "N", "Ga", "N", "Ga", "N", "Al", "N", "Al", "N", "Ga", "N", "Ga", "N", "Ga", "N", "Ga", "N", "Al", "N", "Ga", "N", "Ga", "N", "Al", "N", "Ga", "N", "Al", "N", "Al", "N", "Al", "N", "Al", "N", "Al", "N", "Ga", "N", "Ga", "N", "Ga", "N", "Al", "N"], "positions_A": [[0.01, 1.821, 1.259], [0.038, 1.841, 3.161], [1.576, 0.912, 3.774], [1.571, 0.945, 0.627], [0.008, 1.815, 6.305], [0.035, 1.795, 8.254], [1.579, 0.907, 8.847], [1.609, 0.891, 5.667], [-1.573, 4.541, 1.259], [-1.575, 4.54, 3.226], [-0.003, 3.631, 3.792], [-0.005, 3.592, 0.605], [-1.575, 4.548, 6.286], [-1.576, 4.587, 8.191], [-0.004, 3.64, 8.839], [-0.003, 3.67, 5.686], [3.137, 1.821, 1.252], [3.107, 1.842, 3.15], [4.717, 0.915, 3.775], [4.723, 0.948, 0.702], [3.138, 1.818, 6.298], [3.108, 1.795, 8.195], [4.712, 0.909, 8.854], [4.685, 0.893, 5.729], [1.573, 4.529, 1.257], [1.574, 4.497, 3.213], [3.148, 3.627, 3.796], [3.152, 3.596, 0.614], [1.574, 4.537, 6.287], [1.573, 4.544, 8.18], [3.148, 3.632, 8.833], [3.149, 3.63, 5.702], [0.01, 1.814, 11.39], [0.041, 1.837, 13.292], [1.569, 0.91, 13.929], [1.577, 0.945, 10.755], [-1.573, 4.55, 11.409], [-1.571, 4.544, 13.371], [-0.006, 3.624, 13.937], [-0.003, 3.598, 10.79], [3.137, 1.813, 11.401], [3.106, 1.834, 13.304], [4.724, 0.917, 13.925], [4.718, 0.946, 10.824], [1.573, 4.538, 11.415], [1.571, 4.5, 13.368], [3.152, 3.628, 13.929], [3.149, 3.594, 10.789], [0.011, 1.82, 16.464], [0.04, 1.836, 18.364], [1.573, 0.904, 18.985], [1.537, 0.888, 15.831], [0.009, 1.82, 21.532], [0.004, 1.821, 23.479], [1.578, 0.908, 24.118], [1.609, 0.925, 20.886], [-1.573, 4.543, 16.453], [-1.574, 4.544, 18.37], [-0.005, 3.633, 18.973], [-0.038, 3.609, 15.839], [-1.575, 4.542, 21.533], [-1.607, 4.524, 23.491], [-0.005, 3.636, 24.13], [-0.002, 3.636, 20.865], [3.138, 1.819, 16.463], [3.112, 1.838, 18.41], [4.724, 0.912, 18.997], [4.756, 0.931, 15.875], [3.139, 1.823, 21.535], [3.141, 1.859, 23.447], [4.715, 0.914, 24.105], [4.687, 0.928, 20.952], [1.575, 4.532, 16.459], [1.577, 4.501, 18.414], [3.156, 3.635, 18.99], [3.185, 3.65, 15.816], [1.576, 4.533, 21.541], [1.605, 4.519, 23.506], [3.15, 3.63, 24.106], [3.15, 3.595, 20.886], [0.005, 1.819, 26.677], [0.036, 1.835, 28.574], [1.568, 0.908, 29.201], [1.541, 0.888, 26.083], [-1.578, 4.542, 26.678], [-1.577, 4.544, 28.593], [-0.007, 3.629, 29.189], [-0.036, 3.616, 26.093], [3.145, 1.824, 26.676], [3.113, 1.839, 28.629], [4.727, 0.916, 29.222], [4.754, 0.931, 26.067], [1.581, 4.539, 26.674], [1.578, 4.505, 28.634], [3.155, 3.636, 29.206], [3.186, 3.654, 26.007]]}, "run_times": ["r²SCAN+rVV10 relaxation of a strained layer in VASP, 2 runs (32 atoms): 1,072 to 1,164 s each on 16 vCPUs (AMD EPYC, Intel Xeon).", "r²SCAN and HSE06 levels of a strained layer in VASP, 2 runs (32 atoms): 1,360 to 1,621 s each on 16 vCPUs (Intel Xeon).", "r²SCAN levels of a strained layer, without and with spin–orbit coupling, in VASP, 2 runs (32 atoms): 714 to 758 s each on 16 vCPUs (AMD EPYC, Intel Xeon).", "r²SCAN relaxation of the superlattice in VASP, 2 runs (96 atoms): 687 to 1,254 s each on 60 vCPUs (AMD EPYC, Intel Xeon)."]}